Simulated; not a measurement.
{"formula": "V4W4Mo3", "space_group": "I4/mmm", "property": "plasma frequency and Fermi velocity", "method": {"name": "r²SCAN", "program": "The DFT code and BoltzTraP2 26.3.1", "known_error": "In our tests on 28 metals, its plasma frequencies missed the measured ones by 13% in the median and were mostly too high, most of all in the magnets Fe and FeSn, at 1.7 and 2.6 times the measured."}, "notes": ["BoltzTraP2 interpolated the bands from 2112 irreducible k-points. The sums over the Fermi surface are at 300 K, without spin–orbit coupling. The plasma frequency is Drude's, unscreened. All electrons are taken to have one mean free path λ, which isn't calculated. Correlations that make electrons heavier are left out."], "values": {"plasma_frequency_eV": 6.43, "rms_fermi_velocity_1e5_m_per_s": 6.85, "resistivity_times_mean_free_path_1e-16_ohm_m2": 8.91, "lowest_plasma_frequency_eV": 5.64, "highest_plasma_frequency_eV": 6.8, "resistivity_times_mean_free_path_along_best_axis_1e-16_ohm_m2": 7.98, "resistivity_times_mean_free_path_along_worst_axis_1e-16_ohm_m2": 11.6}, "structure": {"cell": {"a": 3.097, "c": 33.974}, "sites": [["V", "4e", 0, 0, 0.092], ["V", "4e", 0, 0, 0.2717], ["W", "4e", 0, 0, 0.1834], ["W", "4e", 0, 0, 0.4531], ["Mo", "2a", 0, 0, 0], ["Mo", "4e", 0, 0, 0.3632]], "relaxed_in": "r²SCAN", "starting_structure": "a calculated one from the Alexandria database"}, "ground_state": {"method": "r²SCAN", "program": "dft", "energy_above_hull_meV_per_atom": 23, "magnetic_order": "none"}, "notes_on_the_results": {"notes": ["The plasma frequency is 6.80 eV in the ab plane and 5.64 along c, with a root mean square of 6.43. On their own k-mesh, these sums have 0.50 states per eV and atom at the Fermi level.", "The resistivity times λ is 7.98 × 10⁻¹⁶ Ω m² in the ab plane and 11.6 along c, with a harmonic mean of 8.91.", "The remaining notes are on the crystal's structure and ground state.", "Another structure of this formula, one from Alexandria in space group C2/m, lies 11 meV per atom below the crystal."]}, "run_times": {"this_property": ["r²SCAN single point with band energies (11 atoms, 324 k-points, bands at 63 k-points): 44 s on 4 vCPUs (Intel Xeon).", "r²SCAN single point with band energies, 9 runs (11 atoms, 324 k-points): from 10 s (bands at 132 k-points) to 53 s (bands at 320 k-points) on 16 vCPUs, summing to 3.5 min.", "BoltzTraP2, band interpolation and Boltzmann transport, 5 runs (11 atoms, 13 bands): from 8 s (63 irreducible k-points) to 36 s (2,112 irreducible k-points) on 4 vCPUs (Intel Xeon), summing to 75 s.", "Together these used 63 vCPU-minutes."]}}